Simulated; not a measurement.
{"series": "Core levels after a step on W(110), with half a layer of O in threefold hollows (2×1): HfL₄ dissociates at its bond to L", "what_changes": "the ligand L", "about": "These values are gathered from the members' own records, and the series may have further members that aren't given here. A pair of members is compared in the methods that have both. The methods disagree on it if two put it in opposite orders, each by more than any stated margin, and it's otherwise too close to tell if one is within that margin. Signs are counted likewise. A percentage is null where the mean size is within the margin. Agreement between methods doesn't show that they're right.", "quantities": [{"quantity": "Hf 4f7/2 binding energy from the Fermi level, in eV", "methods_and_checks": ["Plane-wave PAW DFT in VASP 6.6.1, as the difference of total energies with and without a core hole, corrected on a surface for the hole's periodic images. Each functional takes the same structure, which r²SCAN+rVV10 in our DFT code relaxed, mostly from a learned potential's proposal. Each element's binding energies are tied to one measured line, so the functionals' agreement on their size shows little, and it's their changes between members that test them. The runs have a frozen core, and on our test molecules r²SCAN's 2p shifts of Al, Si, P and S were on average 6 to 7% larger than all-electron PySCF's, by up to 0.6 eV, and some metals' were off by as large a share or more. A small shift whose initial- and final-state parts nearly cancel can be off by a larger one. A member with unlike atoms of an element gives the sort that its note names. Unless the quantity names an element, that atom can be of another element from one member to the next, as the one that binds comes first. Outside metals each face has its own zero, its vacuum level, so a change of binding energy between faces includes that of their potentials, and spectra wouldn't show it as it stands. Members can differ in their site and coverage, and their own records have the known errors."], "members": [{"member": "Cl", "note": "4f7/2 of Hf in Cl3Hf, bonded to 3 Cl, and to 2 O and W of the surface; its sort is unchecked against measurements", "r²SCAN": 16.39, "RPBE": 16.2, "PBEsol": 16.08}, {"member": "NMe₂", "note": "4f7/2 of Hf in C6H18HfN3, bonded to 3 N, and to 2 O of the surface; its sort is unchecked against measurements", "r²SCAN": 15.62, "RPBE": 15.49, "PBEsol": 15.32}], "agreement": {"margin": 0.1, "all methods": {"on_each_member's_sign": {"agree": 2, "disagree": 0}, "on_each_pair's_order": {"agree": 1, "disagree": 0}}, "RPBE against r²SCAN": {"on_each_member's_sign": {"agree": 2, "disagree": 0}, "on_each_pair's_order": {"agree": 1, "disagree": 0}, "mean_difference": -0.16, "mean_absolute_difference_as_percent_of_the_mean_size": 1.0, "mean_absolute_difference_in_changes_between_members_as_percent_of_their_mean_size": 7.8}, "PBEsol against r²SCAN": {"on_each_member's_sign": {"agree": 2, "disagree": 0}, "on_each_pair's_order": {"agree": 1, "disagree": 0}, "mean_difference": -0.305, "mean_absolute_difference_as_percent_of_the_mean_size": 1.9, "mean_absolute_difference_in_changes_between_members_as_percent_of_their_mean_size": 1.3}}}, {"quantity": "shift from the substrate's own line, of a surface atom that the species has changed, in eV", "methods_and_checks": ["Plane-wave PAW DFT in VASP 6.6.1, as the difference of total energies with and without a core hole, corrected on a surface for the hole's periodic images. Each functional takes the same structure, which r²SCAN+rVV10 in our DFT code relaxed, mostly from a learned potential's proposal. Each element's binding energies are tied to one measured line, so the functionals' agreement on their size shows little, and it's their changes between members that test them. The runs have a frozen core, and on our test molecules r²SCAN's 2p shifts of Al, Si, P and S were on average 6 to 7% larger than all-electron PySCF's, by up to 0.6 eV, and some metals' were off by as large a share or more. A small shift whose initial- and final-state parts nearly cancel can be off by a larger one. A member with unlike atoms of an element gives the sort that its note names. Unless the quantity names an element, that atom can be of another element from one member to the next, as the one that binds comes first. Outside metals each face has its own zero, its vacuum level, so a change of binding energy between faces includes that of their potentials, and spectra wouldn't show it as it stands. Members can differ in their site and coverage, and their own records have the known errors."], "members": [{"member": "Cl", "note": "4f7/2 of surface W bonded to O and 10 W, and to Cl of the species; its sort is unchecked against measurements", "r²SCAN": 0.21, "RPBE": 0.19, "PBEsol": 0.19}, {"member": "NMe₂", "note": "4f7/2 of surface W bonded to O and 10 W, and to N of the species; its sort is unchecked against measurements", "r²SCAN": 0.14, "RPBE": 0.13, "PBEsol": 0.13}], "agreement": {"margin": 0.1, "all methods": {"on_each_member's_sign": {"agree": 2, "disagree": 0}, "on_each_pair's_order": {"agree": 0, "disagree": 0, "too_close_to_tell": 1}}, "RPBE against r²SCAN": {"on_each_member's_sign": {"agree": 2, "disagree": 0}, "on_each_pair's_order": {"agree": 0, "disagree": 0, "too_close_to_tell": 1}, "mean_difference": -0.015, "mean_absolute_difference_as_percent_of_the_mean_size": 8.6, "mean_absolute_difference_in_changes_between_members_as_percent_of_their_mean_size": null}, "PBEsol against r²SCAN": {"on_each_member's_sign": {"agree": 2, "disagree": 0}, "on_each_pair's_order": {"agree": 0, "disagree": 0, "too_close_to_tell": 1}, "mean_difference": -0.015, "mean_absolute_difference_as_percent_of_the_mean_size": 8.6, "mean_absolute_difference_in_changes_between_members_as_percent_of_their_mean_size": null}}}]}